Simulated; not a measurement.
{"formula": "CaTe3O8", "space_group": "C2/c", "property": "point defect", "of": {"defect": "Cl on O's site", "site": ["O", "8f", 0.0989, 0.2415, 0.118]}, "method": {"name": "DD-RSH-CAM supercell at one k-point, with the atoms held where r²SCAN left them after a search in PBEsol, and corrected for its size", "program": "VASP 6.6.1, with our DFT code for the band gap and the permittivities, and pydefect 0.10.1 for the correction", "known_error": "Seventeen donors' levels were 0.19 eV from measured ones on average, but the six deeper than 0.1 eV were 0.4 off and the worst 1.7."}, "notes": ["Only the nearest neighbours are listed, so longer bonds may be left out.", "In our tests on nine oxides of Zn, Cd or main-group metals, DD-RSH-CAM's gap was always wider than the measured one, by 0.7 eV on average. So this gap may be too wide, and levels may lie nearer one edge or both than is given.", "The remaining notes are on the crystal's structure and ground state.", "The gap in r²SCAN is typically 20 to 30% too narrow, by our tests."], "caution": "Some of these results are doubtful; see the notes after them.", "values": {"host_band_gap_eV": 4.66, "stable_charges": [1, -1], "transition_levels": [{"charges": "+1/-1", "above_valence_band_eV": 3.15, "below_conduction_band_eV": 1.52}]}, "structure": {"cell": {"a": 12.58, "b": 5.693, "c": 10.031, "beta": 115.74}, "sites": [["Ca", "4e", 0, 0.4382, 0.25], ["Te", "4a", 0, 0, 0], ["Te", "8f", 0.2161, 0.0881, 0.858], ["O", "8f", 0.0804, 0.2181, 0.6619], ["O", "8f", 0.0989, 0.2415, 0.118], ["O", "8f", 0.1047, 0.0917, 0.4078], ["O", "8f", 0.1842, 0.3954, 0.9104]], "relaxed_in": "r²SCAN", "starting_structure": "a measured one from the Crystallography Open Database"}, "ground_state": {"method": "r²SCAN", "program": "our DFT code", "energy_above_hull_meV_per_atom": 0, "magnetic_order": "none"}, "notes_on_the_results": {"notes": ["Charges from +1 to −1 were calculated, in a supercell of 72 atoms whose images lie 10.0 Å apart. There, at one mean-value k-point, away from Γ, VASP relaxed twelve defect structures with PBEsol, and then, with r²SCAN, the best at each charge that the defect held. A relaxation stops, often at its first step in the second functional, once it is predicted to gain under 4 meV more in the first or 8 meV in the second, and that gain is counted. One that runs out of steps may have up to 50 meV left. The size correction (after Kumagai and Oba) uses a static permittivity of 12 to 32 by axis. Of three sites it is on the one that is lowest at a charge of +1, by 0.21 and 0.40 eV in PBEsol. Its other charges were started only there, and on another site its levels may differ. Of the four sites that O has, only three were calculated.", "VASP then ran DD-RSH-CAM on three of the defect's structures and on the perfect cell, with the atoms held. Those are the states that were stable in r²SCAN or might become so, and the hybrid hasn't tested any other charge. The valence-band top is the perfect cell's highest level, moved by r²SCAN's step from its k-point to the true top, and the gap of 4.7 eV is DD-RSH-CAM's by our DFT code. These values leave out spin–orbit coupling, which narrows the ground state's gap by 0.04 eV. DD-RSH-CAM's share of exact exchange falls from 100% at short range to 22% at long range, which is the inverse of the crystal's electronic permittivity, and is half way between at 0.3 Å.", "As the Fermi level rises through the gap, the defect's charge goes from +1 to −1. (+1/−1) lies 3.15 eV above the valence-band top and 1.52 eV below the conduction-band bottom. It takes more than one electron at once (negative U), and there the charge 0 lies 0.23 eV higher.", "Counting from the valence-band top, the study from r²SCAN's energies, in HSE06's gap of 3.7 eV, has (+1/−1) at 2.46 eV. That puts (+1/−1) 1.23 eV below HSE06's conduction-band bottom.", "At a charge of +1, it has 2 Te at 2.39 to 2.71 Å, 1 Ca at 2.66 Å and 3 O at 2.75 to 2.79 Å, where O had 2 Te at 1.89 to 2.43 Å, 1 Ca at 2.45 Å and 2 O at 2.60 to 2.74 Å, and lies 0.5 Å off the site. At a charge of −1, it has 2 Te at 2.54 to 2.65 Å, 1 Ca at 2.62 Å and 4 O at 2.79 to 2.95 Å, where O had 2 Te at 1.89 to 2.43 Å, 1 Ca at 2.45 Å and 3 O at 2.60 to 2.86 Å, and lies 0.4 Å off the site.", "At a charge of −1, DD-RSH-CAM leaves a force of 0.9 eV/Å, net of any in the perfect cell, on an atom, so that state might gain up to some tenths of an eV by relaxing.", "The remaining notes are on the crystal's structure and ground state.", "An estimate puts this formula's other structure higher. It rests on a stored DFT result in our DFT code's r²SCAN+rVV10, shifted by a fit to the scale of our DFT code's r²SCAN. Only the shift depends on a structure that a learned potential relaxed."]}, "run_times": {"this_property": ["Our DFT code, r²SCAN DFPT permittivity and Born charges with their ground state (24 atoms, 30 k-points, further k-points of its own for the field's response): 4 s on one H100 GPU.", "Our DFT code, RPA@r²SCAN dielectric matrix at one q-point with its ground state (24 atoms, 3 k-points, 1,350 empty bands, 150 eV screening cutoff): 39 s on 16 vCPUs (AMD EPYC).", "Our DFT code, DD-RSH-CAM single point (24 atoms, 30 k-points): 1.8 min on 16 vCPUs (AMD EPYC).", "Our DFT code, DD-RSH-CAM's screened stand-in single point with band energies (24 atoms, 30 k-points, bands at 7 k-points): 3.3 min on 16 vCPUs (AMD EPYC).", "Our DFT code, r²SCAN single point (24 atoms, 30 k-points): 16 s on 4 vCPUs (Intel Xeon).", "Our DFT code, HSE06 single point with band energies (24 atoms, 30 k-points, bands at 7 k-points): 4.0 min on 16 vCPUs (AMD EPYC).", "Our DFT code, r²SCAN single point with band energies (24 atoms, 60 k-points, bands at 4 k-points): 22 s on 4 vCPUs (AMD EPYC).", "Our DFT code, r²SCAN DFPT Γ-point phonons, permittivity and Born charges with their ground state (24 atoms, 30 k-points, further k-points of its own for the field's response): 2.4 min on 4 vCPUs (Intel Xeon 6975P-C).", "pydefect, finite-size charge corrections, 13 runs: 2 to 3 s each on 4 vCPUs, summing to 29 s.", "Its runs, timed or not, include those on the perfect crystal, and the semilocal search for the defect's structures."]}}